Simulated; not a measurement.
{"material": "GaN with Sc on 8.33% of the cation sites, as a (0001) film at +3% biaxial strain", "series": ["GaN with 4 Sc on cation sites, in a cell of 48 formula units, as a film: the strain changes", "GaN with 4 X on cation sites, in a cell of 48 formula units, as a film at +3% strain: the element X changes", "GaN with n Sc on cation sites, in a cell of 48 formula units, as a film at +3% strain: the number n changes"], "method": "Plane-wave PAW DFT in our DFT code, with static nuclei, in a neutral periodic cell of 48 formula units, Ga44Sc4N48. Structures were searched with the learned potential PET-MAD, which also proposed the steps, and relaxed on r²SCAN+rVV10's forces at the k-point (¼, ¼, ¼). Values in r²SCAN, PBEsol and LDA are each relaxed again in that functional, on its own lattice, and HSE06's are single points on the r²SCAN+rVV10 structures. Energies, gaps and charges are taken on four k-points that include Γ, after a search for lower electronic states, which also tries spin in the main method, and in the others if the gap is narrow. A gap is between the last filled and the first empty level there, a defect's included. The smooth cutoff is centred at 570 eV, or 510 eV in HSE06. The film is a bulk cell with no surfaces, whose plane is held at this strain from the same composition's stress-free wurtzite phase (positive is tensile). Its height is free. The cations are in one fixed quasi-random arrangement. Coordinations are Hoppe's effective ones, with their weighted bond lengths. The dopants' and vacancies' sites aren't searched again in the reversed state, so it can differ in energy. Uniform reversal is a climbing elastic band on which the columns of atoms along c are held in step. The atoms are otherwise free. A barrier is its top over the starting state. That top wasn't tested for a second unstable direction, so a lower way may lie beside it. The polarisation is half the charge that a reversal moves along c, by Berry phases. Those phases, and the images' and the reversed state's energies, are at (¼, ¼, ¼). The steepest slope is the field along c at which the band's own path would run downhill throughout. Nothing is relaxed in a field, so it only estimates the intrinsic coercive field. Real films switch by nuclei and moving walls, at lower fields. The free path holds no atoms, and its barrier depends on the cell's size. It was searched with PET-MAD, on which its way between the saddles rests. The other methods have only the saddle that is highest in the main one.", "known_errors": ["The checks against measurements give mean differences, for r²SCAN+rVV10 unless another method is named. Our marks were set beforehand. A value's is in brackets, and changes between compositions or stresses have to be within 50% of their size, with 80% going the right way.", "The polarisation, against the remanent one of AlScN, AlBN, AlYN, AlGdN, GaScN and ZnMgO films: 7% off on 15 values (mark 10%); the changes are 37% off; 6 of 6 go the right way. This met our marks.", "The steepest slope of a uniform reversal's energy against its polarisation, in stress-free cells, against alloy films' coercive fields: 4.0 times as large on 9 values (mark 50%). This missed our marks. In clamped AlScN it's 6 times. Films switch by nuclei and moving walls.", "That slope's relative changes, against those of coercive fields: the changes are 39% off; 12 of 14 go the right way. This met our marks.", "Barriers have no measured values. Other dopants weren't checked, nor the effects of vacancies.", "VASP's r²SCAN+rVV10 differs by 1% on 6 barriers (of 228 meV per formula unit on average).", "In undoped crystals, on 24 barriers (of 409 meV per formula unit on average), the differences from the RPA are 3% for r²SCAN+rVV10, 4% for r²SCAN, 8% for PBEsol, 4% for LDA and 2% for HSE06.", "The free path is searched twice, the second time harder, and the lower sound one is kept. ", "Our DFT code warns that the Berry phases' mesh is coarse, but 2×2×4 k-points changed 7 polarisations by 0.2% at most.", "Another quasi-random arrangement of the dopants changed 12 uniform barriers by 4% on average, and 19 meV per formula unit at most."], "starting_state": {"r²SCAN+rVV10": {"a_A": 3.302, "c_A": 5.092, "c_over_a": 1.542, "mean_u": 0.3869, "least_and_most_buckling_of_a_column_A": [0.5, 0.59], "volume_per_cation_site_A3": 24.03, "by_element": {"Ga": {"coordination": 4.0, "bond_A": 1.976, "bader_charge_e": 1.65}, "Sc": {"coordination": 4.0, "bond_A": 2.095, "bader_charge_e": 1.92}, "N": {"coordination": 4.0, "bond_A": 1.983, "bader_charge_e": -1.67}}, "mean_stress_in_the_plane_GPa": 11.0}, "gap_eV": {"r²SCAN+rVV10": 2.12, "HSE06": 2.97}}, "uniform_reversal": {"by the layered hexagonal structure": {"motion": "Each buckled layer flattens, and buckles the other way.", "barrier_meV_per_formula_unit": {"r²SCAN+rVV10": 368.1, "r²SCAN": 372.7, "PBEsol": 348.8, "LDA": 362.1, "HSE06": 378.2}, "polarisation_uC_per_cm2": {"r²SCAN+rVV10": 118.6, "r²SCAN": 118.5, "PBEsol": 118.5, "LDA": 120.6}, "steepest_slope_as_a_field_there_and_back_MV_per_cm": {"r²SCAN+rVV10": [29.8, 29.8], "r²SCAN": [30.1, 30.2], "PBEsol": [28.2, 28.2], "LDA": [29.6, 29.6]}, "reversed_state's_energy_meV_per_formula_unit": {"r²SCAN+rVV10": 0.0, "r²SCAN": 0.0, "PBEsol": 0.0, "LDA": 0.0}, "r²SCAN+rVV10": {"anions'_mean_travel_against_the_cations_A": 1.152, "effective_charge_of_an_anion_over_that_travel_e": -3.09, "images": {"charge_switched_uC_per_cm2": [0.0, 7.1, 18.7, 36.0, 60.1, 87.9, 118.7, 149.3, 177.2, 201.4, 218.6, 230.2, 237.3], "energy_meV_per_formula_unit": [0.0, 15.4, 58.0, 129.8, 234.9, 329.4, 368.6, 329.6, 235.2, 129.4, 57.7, 15.3, 0.0], "largest_force_left_eV_per_A": 0.03}}, "top": {"r²SCAN+rVV10": {"a_A": 3.302, "c_A": 4.739, "c_over_a": 1.435, "mean_u": 0.5, "least_and_most_buckling_of_a_column_A": [0.0, 0.0], "volume_per_cation_site_A3": 22.37, "by_element": {"Ga": {"coordination": 3.4, "bond_A": 1.917, "bader_charge_e": 1.7}, "Sc": {"coordination": 4.4, "bond_A": 2.087, "bader_charge_e": 1.9}, "N": {"coordination": 3.4, "bond_A": 1.927, "bader_charge_e": -1.72}}, "mean_stress_in_the_plane_GPa": -4.6}, "gap_eV": {"r²SCAN+rVV10": 2.05, "HSE06": 2.87}}}}, "lowest_free_path_found": {"search": "PET-MAD relaxed 10 paths, towards 1 reversed state. The one that was kept, by its r²SCAN+rVV10 top, began as the route by the layered hexagonal structure, taken by single columns. It has 20 high summits in PET-MAD, of which r²SCAN+rVV10 refined 1.", "barrier_meV_per_formula_unit": {"r²SCAN+rVV10": 95.1, "r²SCAN": 90.7, "PBEsol": 89.0, "LDA": 94.6, "HSE06": 89.3}, "r²SCAN+rVV10": {"barrier_eV_per_cell": 4.56, "barrier_over_the_lowest_uniform_one": 0.26, "columns_at_the_top": {"under a fifth of the way": 8, "on their way": 1, "over four fifths of the way": 15}}, "top": {"r²SCAN+rVV10": {"a_A": 3.302, "c_A": 5.148, "c_over_a": 1.559, "mean_u": 0.5347, "least_and_most_buckling_of_a_column_A": [-0.62, 0.62], "volume_per_cation_site_A3": 24.3, "by_element": {"Ga": {"coordination": 3.9, "bond_A": 1.968, "bader_charge_e": 1.66}, "Sc": {"coordination": 4.0, "bond_A": 2.093, "bader_charge_e": 1.91}, "N": {"coordination": 3.9, "bond_A": 1.976, "bader_charge_e": -1.68}}, "mean_stress_in_the_plane_GPa": 9.1}, "gap_eV": {"r²SCAN+rVV10": 1.97, "HSE06": 2.82}}}, "changes": {"from": "GaN with Sc on 8.33% of the cation sites, as a (0001) film at 0% biaxial strain", "the barrier to uniform reversal by the layered hexagonal structure, in meV per formula unit": {"r²SCAN+rVV10": -146.3, "r²SCAN": -135.1, "PBEsol": -139.8, "LDA": -150.1, "HSE06": -136.8, "methods_agree_on_the_sign": "yes"}, "the barrier on the lowest free path found, in meV per formula unit": {"r²SCAN+rVV10": -14.7, "r²SCAN": -12.8, "PBEsol": -13.7, "LDA": -15.6, "HSE06": -11.6, "methods_agree_on_the_sign": "yes"}, "the polarisation that reverses by the layered hexagonal structure, in μC/cm²": {"r²SCAN+rVV10": -11.8, "r²SCAN": -11.3, "PBEsol": -11.6, "LDA": -12.2, "methods_agree_on_the_sign": "yes"}}, "r²SCAN+rVV10_structure_at_the_top_by_the_layered_hexagonal_structure": {"cell_A": [[9.905, 0.0, 0.0], [0.0, 11.437, 0.0], [0.0, 0.0, 9.478]], "fractional_positions": {"Ga": "0.0013 0.0009 0.9717; 0.1674 0.2508 0.9710; 0.0014 0.1672 0.2192; 0.1654 0.4172 0.2228; 0.9951 0.0006 0.4717; 0.1617 0.2510 0.4723; 0.9998 0.1675 0.7244; 0.1638 0.4174 0.7196; 0.0007 0.4997 0.9725; 0.1668 0.7503 0.9705; 0.0026 0.6665 0.2187; 0.1651 0.9163 0.2227; 0.9938 0.4995 0.4706; 0.1606 0.7509 0.4724; 0.9992 0.6659 0.7245; 0.1636 0.9165 0.7205; 0.3325 0.9998 0.9714; 0.4992 0.2474 0.9682; 0.3316 0.1682 0.2239; 0.4992 0.4118 0.2225; 0.5042 0.2490 0.4764; 0.3312 0.1638 0.7201; 0.3325 0.5010 0.9696; 0.4986 0.7510 0.9736; 0.3306 0.6689 0.2234; 0.4983 0.9202 0.2225; 0.5039 0.7516 0.4697; 0.3314 0.6708 0.7188; 0.5015 0.9160 0.7206; 0.6665 0.9992 0.9727; 0.8335 0.2490 0.9718; 0.6666 0.1661 0.2194; 0.8344 0.4120 0.2182; 0.6718 0.9993 0.4708; 0.8331 0.2490 0.4720; 0.6693 0.1616 0.7245; 0.8366 0.4164 0.7256; 0.6676 0.4994 0.9723; 0.8350 0.7509 0.9750; 0.8364 0.9200 0.2180; 0.6712 0.4987 0.4724; 0.8348 0.7507 0.4683; 0.6703 0.6702 0.7238; 0.8353 0.9164 0.7254", "Sc": "0.3324 0.0001 0.4720; 0.5031 0.4156 0.7237; 0.3309 0.5022 0.4711; 0.6668 0.6659 0.2199", "N": "0.0017 0.0028 0.2168; 0.1661 0.2510 0.2190; 0.9985 0.1651 0.4748; 0.1537 0.4140 0.4677; 0.9997 0.0012 0.7266; 0.1669 0.2510 0.7242; 0.0005 0.1678 0.9688; 0.1683 0.4174 0.9748; 0.9983 0.5003 0.2167; 0.1658 0.7501 0.2185; 0.9981 0.6640 0.4738; 0.1537 0.9138 0.4698; 0.0002 0.4998 0.7265; 0.1643 0.7514 0.7244; 0.0001 0.6666 0.9693; 0.1676 0.9168 0.9734; 0.3313 0.0019 0.2284; 0.4988 0.2475 0.2191; 0.3323 0.1780 0.4728; 0.5099 0.4134 0.4809; 0.3316 0.9970 0.7151; 0.5012 0.2375 0.7253; 0.3321 0.1651 0.9711; 0.4983 0.4161 0.9650; 0.3350 0.5003 0.2281; 0.4909 0.7562 0.2190; 0.3325 0.6800 0.4716; 0.5117 0.9146 0.4737; 0.3249 0.5052 0.7130; 0.5017 0.7492 0.7242; 0.3331 0.6661 0.9708; 0.4983 0.9177 0.9694; 0.6670 0.9995 0.2169; 0.8348 0.2468 0.2226; 0.6682 0.1642 0.4696; 0.8328 0.4144 0.4710; 0.6690 0.9971 0.7267; 0.8323 0.2499 0.7212; 0.6673 0.1663 0.9743; 0.8341 0.4151 0.9727; 0.6659 0.4882 0.2173; 0.8436 0.7555 0.2223; 0.6684 0.6649 0.4653; 0.8338 0.9160 0.4707; 0.6784 0.5068 0.7272; 0.8351 0.7518 0.7210; 0.6672 0.6677 0.9783; 0.8343 0.9169 0.9727"}}, "run_times": ["one route's r²SCAN+rVV10 relaxations and elastic bands in our DFT code, with starts and steps from PET-MAD (96 atoms): 503 s on 8 vCPUs (AMD EPYC).", "a search for paths with PET-MAD, and its r²SCAN+rVV10 saddles in our DFT code, 2 runs (96 atoms): 1,942 to 3,806 s each on 16 vCPUs (AMD EPYC).", "r²SCAN+rVV10 single points in our DFT code, with a search for lower electronic states and Bader charges (96 atoms): 2,969 s on 8 vCPUs (Intel Xeon).", "the phases, bands and saddle relaxed again in r²SCAN, in our DFT code, with steps from PET-MAD (96 atoms): 2,805 s on 8 vCPUs (Intel Xeon).", "r²SCAN single points in our DFT code, with a search for lower electronic states (96 atoms): 375 s on 8 vCPUs (Intel Xeon).", "the phases, bands and saddle relaxed again in PBEsol, in our DFT code, with steps from PET-MAD (96 atoms): 655 s on 8 vCPUs (Intel Xeon).", "PBEsol single points in our DFT code, with a search for lower electronic states (96 atoms): 85 s on 8 vCPUs (AMD EPYC).", "the phases, bands and saddle relaxed again in LDA, in our DFT code, with steps from PET-MAD (96 atoms): 636 s on 8 vCPUs (Intel Xeon).", "LDA single points in our DFT code, with a search for lower electronic states (96 atoms): 91 s on 8 vCPUs (Intel Xeon).", "HSE06 single points in our DFT code, with a search for lower electronic states (96 atoms): 32 s on one H100.", "r²SCAN+rVV10 single points in our DFT code, with a search for lower electronic states and Berry phases (96 atoms): 223 s on 16 vCPUs (AMD EPYC).", "r²SCAN single points in our DFT code, with a search for lower electronic states and Berry phases (96 atoms): 1,123 s on 8 vCPUs (Intel Xeon).", "PBEsol single points in our DFT code, with a search for lower electronic states and Berry phases (96 atoms): 304 s on 8 vCPUs (Intel Xeon).", "LDA single points in our DFT code, with a search for lower electronic states and Berry phases (96 atoms): 160 s on 8 vCPUs (AMD EPYC)."]}